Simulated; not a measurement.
{"formula": "SrLaGe3", "space_group": "Cmcm", "property": "Bader charges", "method": {"name": "r²SCAN, with Bader's analysis of the density", "program": "our DFT code", "known_error": "In our tests on over 100 crystals, our DFT code's and VASP's mean charges of an element differed by 0.01 e in the median, and by about 0.3 e at most, in perchlorates, where our DFT code's match a calculation with all the electrons."}, "notes": ["Sites are numbered by element in the order of the structure's list, and are given only where an element's atoms differ by 0.05 e or more.", "A Bader charge is not an oxidation state: in a salt it's usually smaller, and in an alloy it also counts how the atoms share the space.", "Our own script averages the atoms' charges, and gives any maximum of the density on a bond between two like atoms of a non-metal or metalloid to those atoms.", "Electrons between the atoms, as in an electride, count as an atom's unless the density has a maximum there."], "structure": {"cell": {"a": 4.543, "b": 27.383, "c": 4.173}, "sites": [["Sr", "4c", 0, 0.202, 0.25], ["La", "4c", 0, 0.9291, 0.25], ["Ge", "4c", 0, 0.3255, 0.25], ["Ge", "4c", 0, 0.5253, 0.25], ["Ge", "4c", 0, 0.6193, 0.25]], "relaxed_in": "r²SCAN", "starting_structure": "a calculated one from the Alexandria database"}, "values": {"mean_charges_e": {"Sr": 1.28, "La": 1.48, "Ge": -0.92}, "charges_of_unlike_sites_e": {"Ge1": -1.2, "Ge2": -0.74, "Ge3": -0.82}, "mean_basin_volumes_Å3": {"Sr": 20.8, "La": 24.7, "Ge": 28.1}}, "ground_state": {"method": "r²SCAN", "program": "our DFT code", "energy_above_hull_meV_per_atom": 77, "magnetic_order": "none"}, "run_times": {"this_property": ["Our DFT code, r²SCAN single point with Bader charges (10 atoms, 336 k-points): 54 s on 4 vCPUs (AMD EPYC)."]}}